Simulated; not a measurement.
{"formula": "Ti4CrRu3", "space_group": "P4/mmm", "property": "electric field gradients and quadrupole couplings", "method": {"name": "r²SCAN", "program": "dft", "known_error": "In our tests on 74 crystals, none a known magnet or with a U, 83 quadrupole couplings lay typically 10% from the measured ones, but small ones can be far off, and in four salts with nearly degenerate d orbitals Fe's Mössbauer splittings were mostly 1.6 to 3 times too large."}, "notes": ["The gradients are for atoms at rest. Vzz is the tensor's principal value of largest size. A coupling is the size of eQVzz/h, for the isotope's tabulated quadrupole moment Q (Stone, IAEA, INDC(NDS)-0833, 2021). A site's number counts its element's sites in the structure's order.", "The gradients are those of the magnetic state, whose order, uneven filling of the orbitals or slight distortion can give a site a gradient or an asymmetry that the structure's symmetry forbids. Where it makes a site's atoms differ, the largest is given. An NQR line leaves out the hyperfine field of that order, which would split it.", "The remaining notes are on the crystal's structure and ground state.", "r²SCAN puts the magnetic metals Cr, Fe and Co too low in energy beside many of their compounds, so one that has been made can seem unstable, most of all where that element is among its competing phases.", "r²SCAN can give a metal moments that are too large, or that the real one lacks, and can choose the wrong order."], "caution": "Some of these results are doubtful; see the notes after them.", "structure": {"cell": {"a": 3.06, "c": 12.324}, "sites": [["Ti", "2g", 0, 0, 0.1263], ["Ti", "2g", 0, 0, 0.3749], ["Cr", "1c", 0.5, 0.5, 0], ["Ru", "1d", 0.5, 0.5, 0.5], ["Ru", "2h", 0.5, 0.5, 0.2514]], "relaxed_in": "r²SCAN", "starting_structure": "a calculated one from the Alexandria database"}, "values": {"sites": {"Ti1": {"Vzz_1e21_V_per_m2": -0.39, "asymmetry": 0.0, "Vzz_axis": "along c", "isotope": "49Ti", "quadrupole_coupling_size_MHz": 2.31, "highest_NQR_line_MHz": 0.495}, "Ti2": {"Vzz_1e21_V_per_m2": -0.03}, "Cr": {"Vzz_1e21_V_per_m2": 1.94, "asymmetry": 0.0, "isotope": "53Cr", "quadrupole_coupling_size_MHz": 7.04, "highest_NQR_line_MHz": 3.52}, "Ru1": {"Vzz_1e21_V_per_m2": -0.22, "asymmetry": 0.0, "isotope": "101Ru", "quadrupole_coupling_size_MHz": 2.44, "highest_NQR_line_MHz": 0.731}, "Ru2": {"Vzz_1e21_V_per_m2": -0.78, "asymmetry": 0.0, "isotope": "101Ru", "quadrupole_coupling_size_MHz": 8.62, "highest_NQR_line_MHz": 2.59}}}, "ground_state": {"method": "r²SCAN", "program": "dft", "energy_above_hull_meV_per_atom": 23, "magnetic_order": "antiferromagnetic", "kind_of_order_is_decided_in_this_method": false}, "notes_on_the_results": {"notes": ["At Ti1, a coarser mesh of k-points changes the gradient by 7%.", "At Ti2, a coarser mesh of k-points changes the gradient by 48%.", "At Cr, Ru1 and Ru2, a coarser mesh of k-points may change the gradient by up to a quarter, or by 0.04 × 10²¹ V/m² where it is small.", "At Ti2 the asymmetry comes out as 0.00, with Vzz along c, and 49Ti's coupling and highest NQR line as 0.153 and 0.033 MHz. Only Vzz is given as a value, and it shows only that the gradient is near zero, since in a metal so small a one may be mostly the k-mesh's noise.", "The remaining notes are on the crystal's structure and ground state.", "The magnetic order is undecided, since the lowest states are too close to rank with confidence."]}, "run_times": {"this_property": ["r²SCAN single point with electric field gradients, 2 runs (16 atoms, spin-polarised): 35 s (392 k-points) and 41 s (900 k-points) on 16 vCPUs (AMD EPYC)."]}}